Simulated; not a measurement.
{"formula": "Ni2RhZn3", "space_group": "Cmmm", "property": "orbital make-up of the electronic states", "method": {"name": "r²SCAN, with Löwdin's projections of the states", "program": "our DFT code", "known_error": "In our tests on 61 crystals, our DFT code and VASP agreed within 0.05 eV on a centre and 1 point on a share nine times in ten, but another choice of orbitals often changes a share by 10 to 60% of itself, and typically moves a centre by 0.1 eV, or by 0.3 for an early metal's d and 0.7 for a metal's p."}, "notes": ["Our DFT code projects the states on free atoms' orbitals, made orthogonal by Löwdin's method, and our own script averages over energy, so counts and shares are approximate.", "A shell's centre is the mean energy of the middle 80% of its filled states, over all its element's atoms, and its marks are the means around their 10% and 90% points. Its count includes its share of the bonds, so a formally empty shell has one too.", "In our tests against measurement (in arXiv:1505.05245 and arXiv:2007.11150), r²SCAN put the d states of Zn and Cd 1.6 to 3.2 eV too high.", "Energies are from the Fermi level, and states are counted down to −12 eV, or −17 for Zn 3d. A shell may have gaps between its marks, so its centre is a mean and needn't be a level. Weight in a distant band can pull a mark far out, and the centre too.", "Densities of states are of both spins, and are converged to about 5%, except beside narrow peaks and in dips. Those at the Fermi level are averaged over about 0.1 eV, so beside a steep edge they take in its tail.", "The rest of the states lies in shells that aren't named, such as most elements' outer s, or in no orbital, as between the atoms. Most metals' empty p shells aren't projected on, so their neighbours' counts and shares take in part of that weight."], "values": {"filled_shells": {"Ni 3d": {"electrons_per_atom": 9.1, "centre_eV": -1.67, "lower_mark_eV": -3.3, "upper_mark_eV": -0.9}, "Rh 4d": {"electrons_per_atom": 8.8, "centre_eV": -2.41, "lower_mark_eV": -5.3, "upper_mark_eV": -0.9}, "Zn 3d": {"electrons_per_atom": 10.0, "centre_eV": -7.25, "lower_mark_eV": -7.7, "upper_mark_eV": -6.5}}, "states_at_the_fermi_level_per_eV_per_atom": 0.26, "mean_states_per_eV_per_atom_in_ranges_from_the_fermi_level": {"−1.5 to 0 eV": 1.33, "−0.3 to 0 eV": 0.26, "0 to 0.3 eV": 0.27, "0 to 1.5 eV": 0.34}, "shares_at_the_fermi_level_percent": {"Ni 3d": 44, "Rh 4d": 17, "Zn 3d": 2, "the rest": 37}, "states_at_the_fermi_level_per_eV_per_atom_of_its_element": {"Ni 3d": 0.34, "Rh 4d": 0.27, "Zn 3d": 0.01}}, "structure": {"cell": {"a": 4.107, "b": 12.32, "c": 5.769}, "sites": [["Ni", "2a", 0, 0, 0], ["Ni", "2d", 0, 0, 0.5], ["Ni", "4i", 0, 0.3335, 0], ["Rh", "4j", 0, 0.3355, 0.5], ["Zn", "4l", 0, 0.5, 0.2418], ["Zn", "8n", 0, 0.1648, 0.2405]], "relaxed_in": "r²SCAN", "starting_structure": "a calculated one from the Alexandria database"}, "ground_state": {"method": "r²SCAN", "program": "our DFT code", "energy_above_hull_meV_per_atom": 0, "magnetic_order": "none"}, "notes_on_the_results": {"notes": ["Within 1.5 eV of the Fermi level the density of states, per eV and atom and averaged over about 0.1 eV, is highest (3.07) at −1.05 eV. It stays above half of that from −1.88 to −0.83 eV, which reaches beyond those 1.5 eV. Within 1.5 eV of the Fermi level it is lowest (0.25) at +0.05 eV."]}, "run_times": {"this_property": ["Our DFT code, r²SCAN single point with density of states (12 atoms, 486 k-points, 3,468-point k-mesh for the density of states): 52 s on 16 vCPUs (AMD EPYC)."]}}